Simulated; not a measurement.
{"formula": "TiAl3", "space_group": "I4/mmm", "property": "relaxed structure and ground state", "method": {"name": "RPBE", "program": "dft", "in_general": "The crystal is relaxed with density functional theory in a plane-wave PAW code, using RPBE, a GGA functional, with spin. DFT starts from a learned potential's guess (PET-MAD or PET-OMat) where that lies near the starting structure, and from the starting structure too where the guess goes far. A few collinear magnetic orders are tried wherever a moment survives, and the relaxation keeps the starting symmetry unless such an order lowers it. All this is at 0 K, for perfectly ordered crystals, without zero-point energy, spin–orbit coupling, a Hubbard U or long-range dispersion forces."}, "values": {"volume_Å3_per_atom": 16.28, "density_g_per_cm3": 3.28, "formation_energy_eV_per_atom": -0.389, "band_gap_eV": 0.0, "magnetic_order": "none"}, "structure": {"cell": {"a": 3.874, "c": 8.679}, "sites": [["Ti", "2a", 0, 0, 0], ["Al", "2b", 0, 0, 0.5], ["Al", "4d", 0, 0.5, 0.25]], "relaxed_in": "RPBE", "starting_structure": "a calculated one from the Materials Project", "before_relaxation": {"space_group": "I4/mmm", "cell": {"a": 3.822, "c": 8.561}, "sites": [["Ti", "2a", 0, 0, 0], ["Al", "2b", 0, 0, 0.5], ["Al", "4d", 0, 0.5, 0.25]]}}, "notes_on_the_results": {"notes": ["Relaxed TiAl₃: space group I4/mmm, 4 atoms in the primitive cell, 16.28 Å³ per atom, 3.28 g/cm³", "Neighbours: Ti has 12 Al (4 at 2.74 and 8 at 2.91 Å) [cuboctahedron]. Al1 has 4 Ti at 2.74 Å and 8 Al at 2.91 Å [cuboctahedron]. Al2 has 8 Al (4 at 2.74 and 4 at 2.91 Å) and 4 Ti at 2.91 Å [cuboctahedron]. The shortest Ti–Ti distance is 3.87 Å.", "Formation energy: −0.389 eV per atom, from hcp Ti (space group P6_3/mmc) and fcc Al (space group Fm-3m).", "Magnetism: no moments. No lower state came from starting with parallel or opposed spins.", "Band gap (RPBE): none, so it is a metal. The density of states at the Fermi level, averaged over about 0.1 eV, is 0.43 per eV per atom."]}, "run_times": {"this_calculation": ["RPBE single point, 7 runs: from 3 s (4 atoms, 147 k-points, spin-polarised) to 5 s (8 atoms, 256 k-points, spin-polarised, light settings) on 4 vCPUs (AMD EPYC), summing to 28 s.", "RPBE relaxation, 2 runs (4 atoms): 5 s (600 k-points, 6 steps) and 10 s (3,200 k-points, 5 steps) on 4 vCPUs (AMD EPYC).", "RPBE single point with band energies (4 atoms, 800 k-points, bands at 278 k-points): 5 s on 4 vCPUs (AMD EPYC).", "Together these used 3.2 vCPU-minutes."]}}